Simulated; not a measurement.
{"material": "amorphous SiO₂/largely crystalline HfO₂ with an oxide layer of 50% Al and 50% Hg", "family": "dipole layers between amorphous silica and largely crystalline hafnia", "design": {"dopant": "Hg", "codopant": "Al", "share": 50}, "added_cations_1e14_per_cm2": {"Al": 3.63, "Hg": 3.63}, "method": "Learned potentials made this structure. NEP89 quenched the two films, and PET-MAD relaxed them, and then, with every mass set to 25 u, melted the middle of the stack at 5000 K, held it at 3200 K for 4.5 ps, cooled it to 1400 K in 9 ps and then to 100 K, and relaxed it. r²SCAN at 500 eV (PAW, Γ point, dipole correction) then relaxed it for up to 12 steps, towards 0.12 eV/Å. Atoms tagged 0 stayed where the potentials put them, and those tagged 2 moved as one body. The undoped stacks' and crystalline oxides' values were calculated beforehand in the DFT code, with the same PAW files. A threshold shift is the vacuum step of a blank, which is the same stack with a layer of HfO₂, less this stack's.", "check_against_measurements": "This method missed its check: for six elements, differences between mean shifts were 0.32 V off, where 0.25 was allowed and predicting no change gives 0.44. That supports a large change's direction, and not its size. The other quantities are unchecked. Measured with Al alone, in other stacks: +40 mV for each 10¹⁴/cm² (Suarez-Segovia et al., IEEE Electron Device Letters), and +0.12 V for 0.56 nm of its oxide (Zheng et al., IEEE Transactions on Electron Devices, 2022). No measured shift was compared for Hg.", "limits": "There is no silicon channel, gate metal or fixed charge, and the layer was put at the interface by hand. The potentials have no explicit long-range electrostatics. PET-MAD's energies favour large dipoles more than r²SCAN's do, so it probably exaggerates differences between layers. The slab's free faces can set its gap. The melt's height is fixed by an assumed volume for each oxide, which the added thickness mostly repeats.", "note": "This is one small glass. Its step scatters from glass to glass by 0.6 to 1.2 V, depending on the layer, so only the mean of many is a prediction. A state's shares are as the DFT code divides it among the atoms, and another division would give other shares.", "zero_of_the_shifts": "The blank only adds HfO₂ to HfO₂, which should shift nothing, yet its vacuum step lies 0.26 ± 0.05 V from that of the stack with no layer, for an unknown cause. So the zero of these shifts is unsure by about that much, and those from the blank were mostly more negative than the measured ones.", "threshold_shift_of_all_cells_V": {"mean": -0.323, "standard_error": 0.075, "cells": 103, "mean_from_the_stack_with_no_layer": -0.052}, "left_out_of_the_mean_because": "the gap was under 0.2 eV", "r2SCAN": {"vacuum_step_hafnia_less_silica_eV": -1.483, "slab_gap_eV": 0.032, "highest_filled_state_shares": {"Si": 0.01, "O": 0.85, "Hf": 0.03, "Al": 0.0, "Hg": 0.11}, "lowest_empty_state_shares": {"Si": 0.01, "O": 0.9, "Hf": 0.03, "Al": 0.0, "Hg": 0.06}, "threshold_shift_V": -0.301, "largest_force_left_eV_per_angstrom": 0.118, "dopants": {"Al": {"effective_coordination_number": 4.13, "oxygen_bond_angstrom": 1.79, "share_of_its_oxygens_on_Si": 0.29, "share_of_its_oxygens_on_Hf": 0.71}, "Hg": {"effective_coordination_number": 1.95, "oxygen_bond_angstrom": 2.118, "share_of_its_oxygens_on_Si": 0.38, "share_of_its_oxygens_on_Hf": 0.5}}, "Si_O_Si_bridges": 43, "oxygens_on_one_Si": 10, "O_O_bonds": 0}, "structure_from_the_learned_potentials": {"cell_angstrom": [10.5, 10.5, 29.0], "elements": "Si Si Si O O Si O Si O O O O O Si O Si O Si O O O Si O O Si O O O O O Si Si Si O Si Si O Si O O O O Si O Si O O O O O Si Si O O O Si Si O O O Si O O Si O O O O O O O O O O Hf O Hf Hf Hf O O Hf O O O O O O Hf Hf O Hf Hf O O Hf Hf O O Hf Hf Hf O O O Hf O Hf O Hf Hf O O O O O Hf O O Hf O O O O O O O O O O Hf O O O O O Hf O O Hf O O O Hf O Al O O O Hg Al Hg Hg O O Hg O Al O O Al O", "tags": "011111111000010101011101111100100011001111100111110000000001000010010111211122221121122112212122121221212111221211121122111121211211222121222221111111111111111111", "positions_angstrom": [[6.223, 4.49, 6.682], [5.867, 4.294, 9.768], [8.328, 2.752, 10.736], [2.365, 1.893, 11.038], [0.702, 7.208, 10.975], [1.717, 5.971, 10.478], [1.051, 4.975, 9.382], [3.81, 7.578, 15.151], [9.276, 8.469, 12.411], [4.187, 0.811, 6.031], [7.568, 8.087, 6.133], [6.368, 3.982, 8.21], [7.666, 4.291, 5.934], [5.149, 8.876, 12.69], [9.73, 7.758, 7.614], [1.712, 0.529, 11.742], [4.166, 2.169, 8.225], [9.668, 1.233, 12.93], [9.373, 4.705, 7.868], [8.588, 2.258, 12.247], [2.213, 0.502, 13.239], [4.804, 1.336, 13.911], [4.89, 8.663, 6.486], [4.335, 2.455, 12.774], [7.786, 8.654, 11.882], [5.538, 5.861, 9.952], [7.469, 7.393, 10.868], [7.291, 10.02, 11.056], [3.679, 10.112, 8.325], [10.27, 10.38, 7.342], [7.455, 0.086, 9.53], [9.988, 9.17, 8.356], [6.169, 7.696, 6.942], [6.127, 0.39, 8.507], [6.04, 7.39, 10.109], [3.941, 2.323, 11.212], [9.416, 6.224, 5.584], [9.2, 7.764, 6.079], [9.676, 3.478, 10.228], [2.385, 5.188, 11.693], [4.959, 10.452, 13.089], [1.151, 0.4, 15.91], [1.678, 8.35, 10.237], [8.571, 9.499, 9.033], [10.389, 3.931, 8.881], [5.051, 8.326, 11.083], [8.085, 1.564, 9.676], [7.093, 3.794, 10.712], [2.707, 7.134, 9.775], [8.951, 0.204, 13.923], [9.216, 4.729, 6.238], [3.746, 9.859, 6.705], [6.428, 7.874, 8.565], [5.076, 3.48, 6.076], [2.205, 9.547, 6.164], [0.645, 10.102, 6.008], [0.906, 2.618, 6.339], [0.977, 9.071, 8.976], [0.717, 1.18, 5.536], [4.518, 3.583, 10.37], [3.995, 2.358, 6.605], [5.842, 6.102, 6.644], [2.51, 2.918, 6.213], [4.596, 0.791, 8.988], [4.658, 0.998, 10.561], [0.59, 2.769, 7.959], [10.373, 3.712, 5.662], [2.198, 9.606, 11.102], [10.183, 8.895, 5.313], [6.685, 8.533, 13.074], [0.137, 1.996, 14.024], [4.088, 8.111, 13.622], [9.718, 4.625, 21.864], [4.269, 8.37, 19.355], [8.246, 5.162, 18.148], [6.39, 9.115, 18.434], [0.969, 0.49, 22.158], [6.218, 8.398, 23.254], [2.714, 3.151, 23.257], [6.218, 9.872, 21.865], [2.814, 0.62, 17.973], [9.899, 1.894, 19.58], [6.217, 1.899, 21.672], [9.769, 9.169, 16.487], [9.52, 3.74, 18.859], [4.466, 1.855, 23.63], [0.968, 1.86, 23.63], [4.486, 0.607, 20.018], [6.147, 1.876, 19.53], [9.718, 3.153, 23.257], [2.719, 9.875, 21.871], [9.564, 0.802, 15.769], [6.215, 3.15, 23.256], [1.152, 3.142, 19.822], [0.968, 7.108, 23.63], [9.721, 8.402, 23.259], [7.844, 8.826, 17.006], [2.718, 1.902, 21.671], [4.534, 5.938, 20.028], [4.467, 0.488, 22.156], [4.465, 5.736, 22.15], [4.5, 9.854, 17.978], [6.221, 7.148, 21.668], [5.856, 6.061, 17.846], [7.964, 1.855, 23.628], [6.801, 2.438, 16.433], [2.283, 6.953, 15.116], [2.754, 1.93, 19.551], [7.969, 7.105, 23.623], [0.967, 5.741, 22.154], [6.241, 7.258, 19.48], [0.964, 4.302, 23.683], [1.611, 8.729, 18.342], [7.379, 4.8, 16.21], [8.099, 7.29, 18.288], [4.466, 4.296, 23.678], [0.95, 4.68, 18.483], [1.048, 5.963, 20.001], [9.724, 1.904, 21.673], [2.718, 8.4, 23.257], [5.577, 1.144, 17.699], [7.121, 7.64, 15.705], [4.464, 3.179, 19.669], [7.997, 1.061, 19.982], [7.966, 4.297, 23.679], [4.084, 8.741, 16.312], [9.72, 9.874, 21.87], [2.074, 3.262, 15.15], [7.601, 5.716, 20.037], [6.217, 4.622, 21.865], [2.533, 7.357, 19.459], [1.059, 0.652, 20.07], [4.469, 7.103, 23.623], [2.716, 7.152, 21.67], [9.728, 7.154, 21.671], [7.74, 0.404, 16.552], [7.966, 5.737, 22.152], [4.92, 3.62, 16.599], [2.714, 4.624, 21.868], [7.967, 0.486, 22.157], [4.47, 9.545, 23.682], [7.966, 9.546, 23.682], [0.97, 9.55, 23.687], [4.379, 4.689, 18.344], [4.716, 6.258, 15.349], [1.803, 1.433, 14.631], [8.791, 2.672, 15.935], [2.729, 5.885, 18.069], [10.252, 0.906, 17.887], [9.342, 4.482, 14.799], [6.271, 6.167, 16.066], [9.52, 6.612, 13.314], [0.726, 7.905, 15.896], [3.67, 1.394, 15.148], [6.113, 1.887, 14.646], [2.158, 4.49, 13.54], [6.928, 3.344, 18.39], [3.415, 2.834, 16.246], [2.633, 3.33, 17.798], [10.116, 5.572, 17.29], [1.207, 10.364, 17.695], [0.087, 0.679, 11.682]]}, "structure_after_r2SCAN": {"cell_angstrom": [10.5, 10.5, 29.0], "elements": "Si Si Si O O Si O Si O O O O O Si O Si O Si O O O Si O O Si O O O O O Si Si Si O Si Si O Si O O O O Si O Si O O O O O Si Si O O O Si Si O O O Si O O Si O O O O O O O O O O Hf O Hf Hf Hf O O Hf O O O O O O Hf Hf O Hf Hf O O Hf Hf O O Hf Hf Hf O O O Hf O Hf O Hf Hf O O O O O Hf O O Hf O O O O O O O O O O Hf O O O O O Hf O O Hf O O O Hf O Al O O O Hg Al Hg Hg O O Hg O Al O O Al O", "tags": "011111111000010101011101111100100011001111100111110000000001000010010111211122221121122112212122121221212111221211121122111121211211222121222221111111111111111111", "positions_angstrom": [[6.223, 4.49, 6.682], [5.85, 4.299, 9.749], [8.306, 2.754, 10.681], [2.324, 1.896, 10.924], [0.731, 7.209, 10.977], [1.736, 5.967, 10.455], [1.054, 4.966, 9.388], [3.759, 7.547, 14.983], [9.245, 8.497, 12.431], [4.187, 0.811, 6.031], [7.568, 8.087, 6.133], [6.368, 3.982, 8.21], [7.666, 4.291, 5.934], [5.097, 8.896, 12.59], [9.73, 7.758, 7.614], [1.705, 0.521, 11.624], [4.166, 2.169, 8.225], [9.637, 1.166, 12.789], [9.373, 4.705, 7.868], [8.565, 2.223, 12.183], [2.178, 0.504, 13.13], [4.732, 1.339, 13.781], [4.89, 8.663, 6.486], [4.212, 2.49, 12.712], [7.744, 8.699, 11.875], [5.562, 5.865, 9.969], [7.474, 7.424, 10.878], [7.301, 10.069, 11.048], [3.679, 10.112, 8.325], [10.27, 10.38, 7.342], [7.462, 0.101, 9.5], [9.988, 9.17, 8.356], [6.169, 7.696, 6.942], [6.127, 0.39, 8.507], [6.055, 7.39, 10.085], [3.886, 2.358, 11.13], [9.416, 6.224, 5.584], [9.2, 7.764, 6.079], [9.656, 3.508, 10.231], [2.443, 5.218, 11.673], [4.892, 10.464, 12.969], [1.104, 0.323, 15.799], [1.702, 8.335, 10.204], [8.571, 9.499, 9.033], [10.389, 3.931, 8.881], [5.052, 8.356, 11.002], [8.104, 1.576, 9.609], [7.046, 3.758, 10.709], [2.714, 7.118, 9.731], [8.911, 0.088, 13.746], [9.216, 4.729, 6.238], [3.746, 9.859, 6.705], [6.428, 7.874, 8.565], [5.076, 3.48, 6.076], [2.205, 9.547, 6.164], [0.645, 10.102, 6.008], [0.906, 2.618, 6.339], [0.977, 9.071, 8.976], [0.717, 1.18, 5.536], [4.472, 3.624, 10.322], [3.995, 2.358, 6.605], [5.842, 6.102, 6.644], [2.51, 2.918, 6.213], [4.596, 0.791, 8.988], [4.655, 1.035, 10.554], [0.59, 2.769, 7.959], [10.373, 3.712, 5.662], [2.249, 9.597, 11.045], [10.183, 8.895, 5.313], [6.623, 8.567, 13.047], [0.067, 1.898, 13.94], [4.004, 8.13, 13.478], [9.681, 4.603, 21.664], [4.219, 8.332, 19.16], [8.179, 5.038, 17.901], [6.339, 9.057, 18.256], [0.932, 0.468, 21.956], [6.181, 8.376, 23.053], [2.677, 3.13, 23.056], [6.181, 9.85, 21.664], [2.775, 0.608, 17.789], [9.834, 1.875, 19.4], [6.18, 1.878, 21.471], [9.731, 9.09, 16.364], [9.457, 3.729, 18.724], [4.429, 1.833, 23.429], [0.93, 1.838, 23.429], [4.452, 0.574, 19.813], [6.104, 1.842, 19.348], [9.68, 3.132, 23.056], [2.682, 9.853, 21.67], [9.537, 0.728, 15.634], [6.177, 3.129, 23.055], [1.097, 3.119, 19.633], [0.93, 7.086, 23.429], [9.684, 8.381, 23.058], [7.808, 8.796, 16.869], [2.681, 1.88, 21.47], [4.481, 5.914, 19.829], [4.43, 0.466, 21.955], [4.428, 5.715, 21.949], [4.438, 9.833, 17.802], [6.184, 7.127, 21.467], [5.8, 6.004, 17.641], [7.926, 1.834, 23.427], [6.72, 2.388, 16.234], [2.24, 6.922, 14.961], [2.713, 1.919, 19.371], [7.931, 7.083, 23.422], [0.93, 5.72, 21.953], [6.112, 7.235, 19.286], [0.926, 4.28, 23.482], [1.569, 8.707, 18.205], [7.31, 4.718, 15.973], [8.042, 7.166, 18.181], [4.429, 4.274, 23.477], [0.9, 4.642, 18.3], [0.972, 5.947, 19.793], [9.686, 1.882, 21.472], [2.681, 8.379, 23.056], [5.561, 1.1, 17.504], [7.151, 7.534, 15.606], [4.433, 3.148, 19.477], [7.951, 1.026, 19.784], [7.929, 4.276, 23.478], [4.051, 8.682, 16.161], [9.683, 9.853, 21.669], [1.998, 3.183, 15.041], [7.543, 5.675, 19.821], [6.18, 4.6, 21.664], [2.476, 7.315, 19.28], [1.017, 0.621, 19.83], [4.432, 7.081, 23.422], [2.679, 7.13, 21.469], [9.691, 7.132, 21.47], [7.673, 0.281, 16.327], [7.929, 5.715, 21.951], [4.866, 3.583, 16.422], [2.677, 4.602, 21.667], [7.93, 0.465, 21.956], [4.432, 9.523, 23.48], [7.929, 9.525, 23.481], [0.933, 9.528, 23.486], [4.316, 4.653, 18.162], [4.676, 6.226, 15.114], [1.761, 1.371, 14.538], [8.736, 2.59, 15.823], [2.668, 5.856, 17.886], [10.148, 0.853, 17.714], [9.356, 4.401, 14.692], [6.201, 6.098, 15.864], [9.558, 6.569, 13.222], [0.691, 7.879, 15.713], [3.641, 1.343, 15.053], [6.085, 1.882, 14.442], [2.108, 4.416, 13.44], [6.891, 3.312, 18.203], [3.363, 2.783, 16.109], [2.589, 3.31, 17.64], [10.047, 5.432, 17.018], [1.149, 10.348, 17.619], [0.073, 0.635, 11.556]]}, "run_times": ["melt and quench of 2 cells with the learned potential PET-MAD, 64 runs (162 atoms): 2,296 to 6,358 s each on 4 vCPUs (AMD EPYC, Intel Xeon).", "r²SCAN relaxation, 126 runs (162 atoms): 115 to 1,462 s each on 16 vCPUs (AMD EPYC, Intel Xeon).", "HSE06 single point, 4 runs (162 atoms): 617 to 666 s each on 16 vCPUs (AMD EPYC)."]}